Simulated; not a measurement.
{"conductor": "Al (fcc)", "boundary": "Σ17 (530)[001] symmetric tilt boundary", "disorientation_deg": 28.1, "series": ["The resistance of grain boundaries in Al (fcc): symmetric tilt about [001]", "The resistance of the Σ17 (530)[001] symmetric tilt boundary in cubic conductors"], "method": "Landauer transmission at zero bias between two semi-infinite perfect crystals, from plane-wave PAW DFT in our DFT code, in r²SCAN, PBEsol and LAK (the meta-GGA of Lebeda, Aschebrock and Kümmel), all on one structure. The junction's potential comes from a slab of 146 atoms, with about 15 Å or more of each crystal, k-points that span 38 Å or more, a Gaussian smearing of 0.1 eV and no search for lower electronic states. Each crystal's potential comes from a bulk run of its own. The plane waves fade out smoothly around 300 eV in r²SCAN, 300 eV in PBEsol and 570 eV in LAK. The conductance per area, G, is averaged over the electrons' energies at 300 K, with the atoms at rest, and is summed over 542 inequivalent k-points in r²SCAN, which the program refined. With G₁ and G₂ the perfect crystals' ballistic conductances, the specific resistance is 1/G − (1/G₁ + 1/G₂)/2, a formula that takes the arriving electrons' directions to be randomised. 1 fΩ m² is 10⁻¹⁵ Ω m². In r²SCAN, PBEsol and LAK we left out the program's second self-consistent run, at 300 K and on refined k-points.", "structure_found_by": "The clean boundary is flat, ordered and at 0 K. 1,187 trials on interatomic potentials, ranked by the learned potential PET-MAD, proposed its forms. r²SCAN relaxed the best in a periodic bicrystal, whose boundaries are about 14 Å apart, and this is the lowest that ended soundly, or the simplest that ties with it. It was then set between two perfect crystals at r²SCAN's lattice, which were held at the offset of that bicrystal's grains, and r²SCAN relaxed the 20 Å between them again, in a slab with about 7 Å or more of each.", "tests": "On 15 ordered grain boundaries in 11 conductors, 25 Å of each crystal in the slab changed the resistance by at most 0.5%. Relaxing a region about 10 Å thicker around each of those boundaries changed its resistance by at most 2%. As a second code, SIESTA with TBtrans repeated 200 of our smaller ordered boundaries in PBEsol, on the same structures and by the same formula. Of those, 95 had a guest, and 183 were drawn at random. It gave no result on 2 more. Our DFT code's whole resistance differed from SIESTA's by a median 1.3%, and by at most 20%.", "lab_check": "This method missed its lab check. As a share of what measured polycrystals show for each boundary crossed, which is itself uncertain by up to twofold, the median resistance of clean coincidence boundaries was about 90% in Al, 20% in Cu and 20% in Ni. Against less certain measurements it was about 50% in Au and 80% in Mo. Aluminium's coherent twin resisted 9 times as much as in its one measurement, in each of two programs. Earlier studies by this method missed too, as real boundaries in bulk metals resisted more than the calculated ones.", "results": {"r²SCAN": {"specific_resistance_fOhm_m2": 0.408, "conductance_per_fOhm_m2": 0.8903, "perfect_crystal's_ballistic_conductance_per_fOhm_m2": 1.4, "percent_of_channels_reflected": 36.3, "program's_estimate_of_the_k_sum's_error_in_the_conductance_percent": 0.6}, "PBEsol": {"specific_resistance_fOhm_m2": 0.36, "conductance_per_fOhm_m2": 0.9656, "perfect_crystal's_ballistic_conductance_per_fOhm_m2": 1.48, "percent_of_channels_reflected": 34.7, "program's_estimate_of_the_k_sum's_error_in_the_conductance_percent": 0.7}, "LAK": {"specific_resistance_fOhm_m2": 0.42, "conductance_per_fOhm_m2": 0.8691, "perfect_crystal's_ballistic_conductance_per_fOhm_m2": 1.37, "percent_of_channels_reflected": 36.5, "program's_estimate_of_the_k_sum's_error_in_the_conductance_percent": 0.6}}, "range_across_methods_as_percent_of_their_mean": 15.3, "resistivity_that_one_such_boundary_across_a_line_every_10_nm_would_add_uOhm_cm": {"r²SCAN": 4.08, "PBEsol": 3.6, "LAK": 4.2}, "copper_calculated_likewise": {"boundary": "Σ17 (530)[001] symmetric tilt boundary", "specific_resistance_fOhm_m2": {"r²SCAN": 0.137, "PBEsol": 0.135, "LAK": 0.141}, "this_boundary's_over_that": {"r²SCAN": 3.0, "PBEsol": 2.7, "LAK": 3.0}}, "the_boundary": {"about": "In r²SCAN, for the clean boundary in the periodic bicrystal. A bond joins atoms within 3.41 Å. An atom is disturbed if its neighbours lie, as a root mean square, over a tenth of the shortest bond from their places in either grain.", "lattice_constants_A": [3.995, 3.995, 3.995], "energy_J_m2": 0.62, "excess_volume_A3_per_A2": 0.47, "repeat's_area_A2": 46.5, "the_boundary's_plane_is": "a glide plane", "disturbed_atoms_per_nm2": 25.8, "net_bonds_missing_per_nm2": 12.9, "shortest_distances_A": {"bicrystal": {"Al–Al": 2.56}, "bulk": {"Al–Al": 2.82}}}, "its_electrons": {"method": "r²SCAN", "percent_reflected_at_0.15_eV_below_the_Fermi_level_at_it_and_0.15_eV_above": [35, 36, 36]}, "structure": {"repeat_in_the_plane_A": [[3.9947, 0.0, 0.0], [0.0, 11.6463, 0.0]], "lower_crystal": {"fills_the_heights_below_A": 4.004, "vectors_A": [[-3.9947, 0.0, 0.0], [0.0, -11.6463, 0.0], [1.9973, -4.453, 0.3425]], "atoms_A": [["Al", 2.996, 10.961, 6.916]]}, "atoms_between_A": [["Al", 2.996, -0.003, 4.18], ["Al", 0.999, 7.182, 4.531], ["Al", 2.996, 2.729, 4.863], ["Al", 0.999, 9.915, 5.201], ["Al", 2.996, 5.457, 5.546], ["Al", 0.999, 1.014, 5.9], ["Al", 2.996, 8.195, 6.233], ["Al", 0.999, 3.739, 6.583], ["Al", 2.996, 10.938, 6.904], ["Al", 0.999, 6.477, 7.26], ["Al", 2.996, 2.024, 7.624], ["Al", 0.999, 9.219, 7.928], ["Al", 2.996, 4.764, 8.275], ["Al", 0.999, 0.316, 8.639], ["Al", 2.996, 7.491, 8.965], ["Al", 0.999, 3.052, 9.326], ["Al", 2.996, 10.265, 9.605], ["Al", 0.999, 5.787, 10.024], ["Al", 2.996, 1.324, 10.39], ["Al", 0.999, 8.528, 10.652], ["Al", 2.996, 4.085, 10.999], ["Al", 0.999, 11.295, 11.441], ["Al", 2.996, 6.807, 11.749], ["Al", 0.999, 2.289, 12.105], ["Al", 2.996, 9.573, 12.229], ["Al", 0.999, 5.181, 12.85], ["Al", 0.999, 7.87, 13.443], ["Al", 2.996, 0.419, 13.532], ["Al", 2.996, 3.425, 13.577], ["Al", 2.996, 9.248, 14.771], ["Al", 2.996, 6.243, 14.815], ["Al", 0.999, 2.047, 14.905], ["Al", 0.999, 11.004, 15.497], ["Al", 2.996, 3.75, 16.119], ["Al", 0.999, 8.113, 16.243], ["Al", 2.996, 0.984, 16.599], ["Al", 0.999, 5.472, 16.907], ["Al", 2.996, 9.909, 17.349], ["Al", 0.999, 2.705, 17.696], ["Al", 2.996, 7.147, 17.958], ["Al", 0.999, -0.036, 18.324], ["Al", 2.996, 4.441, 18.743], ["Al", 0.999, 8.875, 19.021], ["Al", 2.996, 1.668, 19.383], ["Al", 0.999, 6.139, 19.708], ["Al", 2.996, 10.587, 20.073], ["Al", 0.999, 3.396, 20.42], ["Al", 2.996, 7.847, 20.724], ["Al", 0.999, 0.654, 21.088], ["Al", 2.996, 5.115, 21.444], ["Al", 0.999, 9.563, 21.765], ["Al", 2.996, 2.371, 22.115], ["Al", 0.999, 6.837, 22.447], ["Al", 2.996, 11.28, 22.802], ["Al", 0.999, 4.092, 23.146], ["Al", 2.996, 8.552, 23.485], ["Al", 0.999, 1.359, 23.817], ["Al", 2.996, 5.821, 24.168]], "upper_crystal": {"fills_the_heights_above_A": 24.344, "vectors_A": [[3.9947, 0.0, 0.0], [0.0, 11.6463, 0.0], [-1.9973, 4.453, 0.3425]], "atoms_A": [["Al", 0.999, 0.685, 21.09]]}}, "run_times": ["r²SCAN relaxation between two leads, in our DFT code (98 atoms): 33 s on 32 vCPUs (AMD EPYC 9755).", "r²SCAN transmission in our DFT code (146 atoms): 63 s on one H100.", "PBEsol transmission in our DFT code (146 atoms): 69 s on one H100.", "LAK transmission in our DFT code (146 atoms): 70 s on one H100."]}